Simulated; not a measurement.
{"formula": "Ir4Si5", "space_group": "P2_1/m", "property": "vacancy", "of": {"defect": "Si vacancy", "site": ["Si", "2e", 0.4944, 0.25, 0.922], "charge": 0}, "method": {"name": "r²SCAN supercell, relaxed in a fixed cell", "program": "dft", "known_error": "In 25 pure metals the vacancy's energy was 0.3 eV from the measured one on average and up to 1.1 eV off; no alloy or metallic compound was checked, and of magnetic compounds only two oxides, whose O vacancies were 0.3 and 0.9 eV too high."}, "notes": ["It is in a supercell of 72 atoms that repeats every 9.3 Å.", "In the compound the chemical potential of Si is at most its element's, and wherever it is lower, the vacancy costs less by as much.", "An element's sites are numbered in the order in which the structure lists them.", "The values leave out spin–orbit coupling."], "caution": "Some of these results are doubtful; see the notes after them.", "values": {"formation_energy_with_its_atom_put_in_its_element_eV": 1.93, "the_same_with_no_atom_moved_eV": 3.15, "element_as": "Si (space group Fd-3m)", "change_of_net_moment_muB": 0.0}, "structure": {"cell": {"a": 5.912, "b": 3.622, "c": 12.376, "beta": 100.15}, "sites": [["Ir", "2e", 0.1043, 0.25, 0.2733], ["Ir", "2e", 0.2178, 0.25, 0.0489], ["Ir", "2e", 0.2948, 0.25, 0.7305], ["Ir", "2e", 0.2995, 0.25, 0.5008], ["Si", "2e", 0.0298, 0.25, 0.8583], ["Si", "2e", 0.4677, 0.25, 0.2246], ["Si", "2e", 0.4944, 0.25, 0.922], ["Si", "2e", 0.6438, 0.25, 0.6372], ["Si", "2e", 0.8917, 0.25, 0.4256]], "relaxed_in": "r²SCAN", "starting_structure": "a calculated one from the Materials Project"}, "ground_state": {"method": "r²SCAN", "program": "dft", "energy_above_hull_meV_per_atom": 0, "magnetic_order": "none"}, "notes_on_the_results": {"notes": ["Of the sites that DFT relaxed, the cheapest is Si3.", "Relaxing moves the nearest atoms: 4 Ir by 0.17 Å outwards on average; 5 Si by 0.21 Å inwards on average.", "The defect shifts the Fermi level of so small a cell, so the energy can lie 0.5 eV above a lone defect's.", "A learned potential (PET-OMat) gave DFT its first guesses, and found no other low minimum by pushing the atoms around this vacancy. Also relaxed: Si2, 0.39 eV higher (its largest move is Si's 0.12 Å). Further sites were relaxed only with that potential, which puts Si4, Si1 and Si5 higher, though it can misrank them.", "The remaining notes are on the crystal's structure and ground state.", "Learned potentials relaxed some other structures of this formula and put them higher, and DFT didn't calculate them, so one may still be lower."]}, "run_times": {"this_property": ["The learned potential PET-OMat, relaxations of a supercell with a vacancy (71 atoms, 5 defect positions): 44 s on 16 vCPUs (AMD EPYC).", "r²SCAN relaxation in a fixed cell, 3 runs (18 k-points): from 3.8 min to 5.4 min (both of those: 71 atoms, 4 steps) on 16 vCPUs (AMD EPYC), summing to 14 min.", "r²SCAN single point, 8 runs: from 13 s (18 atoms, 576 k-points) to 6.1 min (71 atoms, 144 k-points) on 16 vCPUs (AMD EPYC), summing to 22 min.", "r²SCAN single point (18 atoms, 72 k-points): 9 s on 4 vCPUs (AMD EPYC).", "Together these used 10 vCPU-hours.", "Its runs, timed or not, include those on the perfect crystal, but not any shared ones behind its element's energy."]}}